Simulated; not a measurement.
{"reaction": "Sn(tBu)(NMe2)3 + HF → Sn(tBu)F(NMe2)2 + HNMe2", "what": "Exchange of NMe2 in (tert-butyl)tris(dimethylamido)tin with HF, in the gas", "ligands": {"tBu": "tert-butyl", "NMe2": "dimethylamido"}, "about": "Each species is calculated as one uncharged molecule in vacuum, in its lowest form found, whatever its form in a real solid, liquid or vapour. Molecules are chosen to fill series, and some have never been made.", "series": ["Exchange of NMe2 in Sn(NMe2)3Z with HF, in the gas", "Exchange of NMe2 in Sn(tBu)(NMe2)3 with a co-reactant, in the gas"], "method": {"program": "The DFT code, in Gaussian basis sets, with all electrons and scalar relativity (X2C).", "structures": "Shapes, conformers and spins were searched with the learned potential OrbMol-v2. The lowest few of each spin were then relaxed in PBE0-D3(BJ), which also gave the harmonic vibrations. That used x2c-TZVPPall on C and H, and the energies' basis on other atoms.", "energies": "Single points on those structures, each with a search for lower electronic states, in x2c-TZVPPall (quadruple zeta from K on) with added diffuse functions, and with no counterpoise correction. Open shells are unrestricted, and so is a singlet where that lowers it. Each species has the spin that is lowest in ωB97M-V, which is the main method. ωB97M(2) is a double hybrid.", "CCSD(T)": "On restricted Hartree–Fock orbitals, in x2c-TZVPPall, plus MP2's change on going to x2c-QZVPPall with added diffuse functions. Hf to Hg instead have cc-pwCVTZ-PP and cc-pwCVQZ-PP, with core potentials. The valence is correlated, with any shells just under it, and the rest is frozen. It isn't extrapolated to a complete basis.", "thermal_terms": "An ideal gas at 1 bar, of rigid rotors with PBE0-D3(BJ)'s unscaled harmonic vibrations. The entropy of modes under about 100 cm⁻¹ is damped by Grimme's formula. Only one conformer counts, so entropies and free energies of floppy molecules are rough. All the methods share these terms, and the spin–orbit shift.", "charges_and_bond_orders": "Intrinsic charges and spin populations come from the DFT code's own form of intrinsic atomic orbitals, and bond orders are Wiberg–Mayer indices in similar orbitals.", "spin_orbit_coupling": "Its shift is that of self-consistent two-component PBE0, in a triple-zeta basis with spin–orbit core potentials on heavy atoms. A light degenerate radical has its first-order lowering instead, and a free F, Cl or Br atom has its hydride's shift plus that lowering (an atom's from the DFT code's built-in PBE atom)."}, "check_against_measurements": "This reaction counts as unchecked, as the check had too few cases like it. On 30 measured exchange enthalpies (nearly all the mean, per ligand, of replacing all of a centre's halides, methyls or hydrides with HF or water), ωB97M-V is off by a mean of 5 kJ/mol (11%), and passes the marks that were set beforehand.", "check_of_the_search": "Of 139 random reactions that were searched again, with 2.5 times the effort and other random starts, 0 of 263 species and 2 of 32 saddles came out over 4 kJ/mol lower. The largest fall in a barrier was 41 kJ/mol (13%). The reaction enthalpies moved by a mean of 0.1 kJ/mol (0.04%). That leaves out 1 whose repeat hadn't ended.", "products_less_reactants": {"enthalpy_at_298_K_kJ_per_mol": {"ωB97M-V": -75.0, "PBE0-D3(BJ)": -72.2, "r²SCAN-D4": -83.4, "ωB97M(2)": -73.7, "CCSD(T)": -65.7}, "agreement": "The 5 values agree on its sign. They span 18 kJ/mol, or 24% of ωB97M-V's.", "its_parts_kJ_per_mol": {"ωB97M-V electronic energy": -81.0, "spin–orbit shift": 0.1, "PBE0-D3(BJ) zero-point energy": 9.9, "heating to 298 K": -3.9}, "PBE0-D3(BJ)_entropy_at_298_K_J_per_mol_K": 43, "ωB97M-V_Gibbs_energy_at_1_bar_kJ_per_mol": {"298 K": -88, "500 K": -97, "700 K": -105}, "D3(BJ)_dispersion's_part_of_PBE0's_value_kJ_per_mol": 19.4}, "barrier": {"path": "One step, in the reactant's spin, in which one molecule of the co-reactant binds to the centre, and passes a hydrogen to the leaving ligand's donor atom. No other mechanism was searched, and one may be faster. Any complex of the two reactants isn't calculated here. Where a Lewis acid meets a base such as NH3 or H2O, the barrier from their complex can be higher by 100 kJ/mol or more.", "search": "It's the lowest found in 40 tries with the learned potential OrbMol-v2, refined in PBE0-D3(BJ). Only the potential's own saddle, which lies close by, was followed downhill to both sides.", "check_against_measurements": "This kind of step is unchecked, as the check had no such case. A check on 9 measured activation energies (of β-hydride elimination from alkyls of B, Al and Ga, and of the decay of SiH4, Si2H6 and GeH4) missed its marks, as only 5 gave a saddle in PBE0. With ωB97M-V added for such saddles, 9 of the same cases give one, and ωB97M-V is off by a mean of 10 kJ/mol (6.3%), and most on Si2H6, whose saddle lies under its products. Its changes between like molecules are 83% off, and too few are clear for a verdict.", "notes": ["The saddle lies below the separate reactants, which first bind to each other."], "from_the_separate_reactants_to_the_saddle_without_tunnelling": {"enthalpy_at_298_K_kJ_per_mol": {"ωB97M-V": -62.5, "PBE0-D3(BJ)": -64.9, "r²SCAN-D4": -75.6, "ωB97M(2)": -60.3, "CCSD(T)": -56.2}, "agreement": "The 5 values agree on its sign. They span 19 kJ/mol, or 31% of ωB97M-V's.", "its_parts_kJ_per_mol": {"ωB97M-V electronic energy": -62.8, "spin–orbit shift": 0.0, "PBE0-D3(BJ) zero-point energy": 6.9, "heating to 298 K": -6.6}, "PBE0-D3(BJ)_entropy_at_298_K_J_per_mol_K": -156, "ωB97M-V_Gibbs_energy_at_1_bar_kJ_per_mol": {"298 K": -16, "500 K": 15, "700 K": 47}, "D3(BJ)_dispersion's_part_of_PBE0's_value_kJ_per_mol": -10.4}, "saddle_in_PBE0-D3(BJ)": {"imaginary_wavenumber_cm⁻¹": 178, "breaking": [{"bond": "F–H", "length_Å": 1.208, "order": 0.32}, {"bond": "Sn–N", "length_Å": 2.155, "order": 0.56}], "forming": [{"bond": "N–H", "length_Å": 1.195, "order": 0.51}, {"bond": "Sn–F", "length_Å": 2.835, "order": 0.06}], "moving_hydrogen's_intrinsic_charge_e": 0.36, "centre's_intrinsic_charge_e": 1.37, "atoms_Å": "Sn 0.000 0.000 0.000; C -2.159 -0.332 2.026; C -1.928 -0.819 0.601; C -3.041 -0.325 -0.308; C -1.833 -2.338 0.583; H -2.198 0.756 2.072; H -3.113 -0.735 2.387; H -1.379 -0.684 2.707; H -2.914 -0.658 -1.341; H -3.999 -0.726 0.046; H -3.110 0.764 -0.288; H -2.768 -2.754 0.978; H -1.020 -2.709 1.212; H -1.692 -2.746 -0.418; C 0.332 -1.942 -2.326; N 0.996 -1.241 -1.260; C 2.400 -1.054 -1.518; H 0.478 -1.457 -3.305; H -0.745 -2.001 -2.155; H 0.705 -2.972 -2.422; H 2.866 -0.467 -0.725; H 2.587 -0.536 -2.474; H 2.924 -2.019 -1.572; C 1.193 1.385 2.406; N 1.391 0.340 1.425; C 2.058 -0.812 1.985; H 0.586 2.195 2.002; H 2.163 1.791 2.722; H 0.683 1.021 3.311; H 3.068 -0.541 2.320; H 2.157 -1.607 1.244; H 1.531 -1.228 2.860; C -0.642 1.753 -2.406; N 0.008 1.848 -1.108; C 1.310 2.494 -1.195; H -1.651 1.355 -2.291; H -0.083 1.103 -3.087; H -0.718 2.744 -2.864; H 1.196 3.513 -1.578; H 1.771 2.538 -0.209; H 1.981 1.948 -1.864; F -1.356 2.376 0.745; H -0.698 2.320 -0.266"}}, "rates": {"method": "Transition-state theory for this one path, with no tunnelling or recrossing, for a free precursor molecule in 100 Pa of the co-reactant. It's capped where the step or its reverse would outrun the collisions of hard spheres 5 Å across. Where the two bind by over about 90 kJ/mol, most of the precursor can be held as their complex, and reacts more slowly than this. It's the forward rate alone, in the high-pressure limit, so a small molecule at a reactor's pressure can be far slower, and a surface far faster. The rates aren't checked against measurements, and an error of 10 kJ/mol changes one 8-fold at 300 °C. The methods share their entropies, whose error can be tenfold too, and isn't in the spread.", "200 °C": "In every method it's at the cap that the reactants' meeting sets, 10^6.9 per s, so the energies don't limit it.", "300 °C": "In every method it's at the cap that the reactants' meeting sets, 10^6.9 per s, so the energies don't limit it.", "400 °C": {"log10_of_the_rate_per_s": {"ωB97M-V": 6.9, "PBE0-D3(BJ)": 6.9, "r²SCAN-D4": 6.9, "ωB97M(2)": 6.7, "CCSD(T)": 6.4}, "spread_across_methods_in_powers_of_ten": 0.5, "at the cap that the reactants' meeting sets": ["PBE0-D3(BJ)", "r²SCAN-D4"], "in_ωB97M-V": {"set_by": "the saddle", "ΔH_kJ_per_mol": -65, "log10_of_the_prefactor_of_exp(−ΔH/RT)_per_s": 1.8}}}, "species": [{"species": "Sn(tBu)(NMe2)3", "name": "(tert-butyl)tris(dimethylamido)tin", "formula": "C10H27N3Sn", "spin": "singlet", "starts_relaxed": {"by the learned potential": 32, "by DFT, until clearly higher": 2}, "in_PBE0-D3(BJ)": {"bonds_to_the_centre": [{"ligand": "tBu", "count": 1, "distances_Å": {"Sn–C": 2.178}, "bond_order": 0.78, "relaxed_force_constant_N_per_m": 182, "ligand's_intrinsic_charge_e": -0.2}, {"ligand": "NMe2", "count": 2, "distances_Å": {"Sn–N": 2.035}, "bond_order": 0.77, "relaxed_force_constant_N_per_m": 243, "ligand's_intrinsic_charge_e": -0.38}, {"ligand": "NMe2", "count": 1, "distances_Å": {"Sn–N": 2.024}, "bond_order": 0.79, "relaxed_force_constant_N_per_m": 266, "ligand's_intrinsic_charge_e": -0.39}], "angles_degrees": {"C–Sn–N": [113, 114], "N–Sn–N": [100, 116]}, "centre's_charge_e": {"intrinsic": 1.35, "Bader": 1.98}, "dipole_moment_D": 1.41, "highest_filled_level_eV": -5.6, "orbital_gap_eV": 5.29, "zero_point_energy_kJ_per_mol": 959.7, "entropy_at_298_K_J_per_mol_K": 632, "strongest_harmonic_infrared_bands_[cm⁻¹,km/mol]": [[989, 299], [2941, 470], [2954, 244], [3000, 269], [3011, 161]], "atoms_Å": "Sn 0.000 0.000 0.000; C -2.534 0.317 1.558; C -1.971 -0.716 0.589; C -2.930 -0.913 -0.576; C -1.752 -2.038 1.314; H -2.691 1.288 1.083; H -3.503 -0.026 1.942; H -1.877 0.470 2.418; H -2.570 -1.653 -1.293; H -3.895 -1.272 -0.195; H -3.123 0.013 -1.121; H -2.710 -2.415 1.694; H -1.080 -1.928 2.169; H -1.333 -2.805 0.658; C 0.398 -2.195 -2.071; N 1.044 -1.366 -1.088; C 2.398 -1.033 -1.457; H 0.301 -1.717 -3.060; H -0.603 -2.484 -1.743; H 0.967 -3.123 -2.220; H 2.864 -0.418 -0.684; H 2.468 -0.487 -2.412; H 3.001 -1.945 -1.562; C 1.147 1.386 2.424; N 1.281 0.255 1.546; C 1.906 -0.880 2.170; H 0.654 2.214 1.910; H 2.133 1.740 2.757; H 0.567 1.159 3.335; H 2.929 -0.634 2.491; H 1.970 -1.715 1.471; H 1.368 -1.229 3.068; C -1.109 2.354 -1.578; N -0.040 1.900 -0.729; C 1.222 2.517 -1.057; H -2.063 1.918 -1.275; H -0.958 2.119 -2.645; H -1.217 3.445 -1.505; H 1.155 3.607 -0.940; H 2.007 2.160 -0.387; H 1.545 2.322 -2.092"}}, {"species": "HF", "name": "hydrogen fluoride", "formula": "HF", "smiles": "F", "spin": "singlet"}, {"species": "Sn(tBu)F(NMe2)2", "name": "(tert-butyl)bis(dimethylamido)fluorotin", "formula": "C8H21FN2Sn", "spin": "singlet", "starts_relaxed": {"by the learned potential": 32, "by DFT, until clearly higher": 2}, "in_PBE0-D3(BJ)": {"bonds_to_the_centre": [{"ligand": "tBu", "count": 1, "distances_Å": {"Sn–C": 2.169}, "bond_order": 0.77, "relaxed_force_constant_N_per_m": 184, "ligand's_intrinsic_charge_e": -0.19}, {"ligand": "F", "count": 1, "distances_Å": {"Sn–F": 1.949}, "bond_order": 0.54, "relaxed_force_constant_N_per_m": 311, "ligand's_intrinsic_charge_e": -0.63}, {"ligand": "NMe2", "count": 2, "distances_Å": {"Sn–N": 2.006}, "bond_order": 0.84, "relaxed_force_constant_N_per_m": 276, "ligand's_intrinsic_charge_e": -0.35}], "angles_degrees": {"C–Sn–F": [103], "C–Sn–N": [117, 121], "F–Sn–N": [100, 112], "N–Sn–N": [103]}, "centre's_charge_e": {"intrinsic": 1.52, "Bader": 2.08}, "dipole_moment_D": 2.95, "highest_filled_level_eV": -5.95, "orbital_gap_eV": 5.55, "zero_point_energy_kJ_per_mol": 751.3, "entropy_at_298_K_J_per_mol_K": 577, "strongest_harmonic_infrared_bands_[cm⁻¹,km/mol]": [[992, 179], [1238, 122], [2950, 233], [2972, 212], [3011, 256]], "atoms_Å": "Sn 0.000 0.000 0.000; C -2.463 1.536 -0.658; C -1.833 0.232 -1.136; C -2.762 -0.939 -0.852; C -1.506 0.325 -2.619; H -1.810 2.393 -0.837; H -2.704 1.509 0.408; H -3.398 1.711 -1.203; H -2.336 -1.894 -1.168; H -3.012 -1.017 0.209; H -3.702 -0.801 -1.399; H -2.427 0.519 -3.183; H -0.808 1.137 -2.831; H -1.076 -0.601 -3.008; F 1.121 1.454 -0.653; C 0.866 -2.568 -1.337; N 0.930 -1.772 -0.139; C 2.128 -2.004 0.631; H -0.065 -2.390 -1.878; H 0.898 -3.637 -1.089; H 1.698 -2.370 -2.030; H 2.172 -3.050 0.962; H 2.141 -1.371 1.520; H 3.045 -1.801 0.059; C -0.519 -0.573 2.895; N 0.035 0.386 1.974; C -0.043 1.747 2.442; H -0.421 -1.587 2.501; H -1.584 -0.397 3.120; H 0.020 -0.539 3.851; H 0.518 1.858 3.379; H -1.075 2.078 2.642; H 0.399 2.428 1.713"}}, {"species": "HNMe2", "name": "dimethylamine", "formula": "C2H7N", "smiles": "CNC", "spin": "singlet"}], "run_times": ["search over shapes, conformers and spins, with the learned potential OrbMol-v2, 4 runs (2 to 41 atoms): 10 to 516 s each on 4 vCPUs (AMD EPYC).", "PBE0-D3(BJ) relaxations and vibrations, in the DFT code, 2 runs (33 to 41 atoms): 474 to 694 s each on 16 vCPUs (AMD EPYC).", "single points in four functionals, with PBE0's charges and bond orders, in the DFT code, 3 runs (33 to 43 atoms): 212 to 366 s each on 16 vCPUs (AMD EPYC).", "PBE0-D3(BJ) relaxations and vibrations, in the DFT code, 2 runs (2 to 10 atoms): 4 to 17 s each on 4 vCPUs (AMD EPYC).", "single points in four functionals, with PBE0's charges and bond orders, in the DFT code, 2 runs (2 to 10 atoms): 9 to 28 s each on 4 vCPUs (AMD EPYC).", "PBE0 single points without and with spin–orbit coupling, in the DFT code, 3 runs (33 to 43 atoms): 20 to 35 s each on 16 vCPUs (AMD EPYC).", "CCSD(T) in a triple-zeta basis, and MP2 in a quadruple-zeta one, in the DFT code, 3 runs (33 to 43 atoms): 80 to 193 s each on one H200.", "PBE0 single points without and with spin–orbit coupling, in the DFT code, 2 runs (2 to 10 atoms): 3 to 4 s each on 4 vCPUs (AMD EPYC).", "CCSD(T) in a triple-zeta basis, and MP2 in a quadruple-zeta one, in the DFT code (2 atoms): 3 s on 4 vCPUs (AMD EPYC).", "CCSD(T) in a triple-zeta basis, and MP2 in a quadruple-zeta one, in the DFT code (10 atoms): 11 s on 8 vCPUs (AMD EPYC).", "search for the saddle point, with the learned potential OrbMol-v2 (43 atoms): 2,171 s on 4 vCPUs (AMD EPYC).", "PBE0-D3(BJ) saddle search and vibrations, in the DFT code (43 atoms): 359 s on 16 vCPUs (AMD EPYC)."]}